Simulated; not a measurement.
{"formula": "InSnSe", "space_group": "P-3m1", "property": "lattice thermal conductivity", "of": {"temperature_K": 600}, "method": {"name": "the phonons' Boltzmann equation with three-phonon, four-phonon and isotope scattering but none by electrons, and wave-like tunnelling between branches, on forces from r²SCAN+rVV10", "program": "The DFT code, phono3py 4.13 and FourPhonon 1.3, with our own scripts for the force constants", "known_error": "In our test of r²SCAN+rVV10 near 300 K on 14 crystals of layers or chains, and none of molecules, it was typically a factor of 1.4 from the measured value, and mostly too high. None of those was a metal or a magnet, or held hydrogen."}, "notes": ["The crystal is taken as perfectly ordered, and any mixing of its elements on one kind of site, as in a solid solution, would usually lower the conductivity, and greatly if their masses differ widely.", "The conductivity is a mean over directions, for the perfect lattice as it is at 0 K, whether or not that survives to this temperature.", "The force constants were fitted to the forces in 124 randomly displaced supercells, without the long-range forces of Born charges, which need a gap.", "Across weak bonds the value is the least sure: in three layered crystals, other random supercells moved it by 11 to 24%, and the ratio of the best direction to the worst by up to 37%.", "The strongest bonds set the cubic forces' share, which says little of a loosely held atom.", "The carriers' medians are weighted by the heat that each mode carries, and that of the free path needn't be the product of the other two. These medians follow whichever modes still carry the heat, so more scattering can raise them.", "The carriers' speed along a direction is only its part that way, and the figures that name no direction are of the mean.", "Branches are counted from the lowest at each wavevector.", "The phonons' mesh has 2,023 wavevectors, and a listed mode's share of the heat is that of all its equivalent wavevectors together. The modes nearest Γ also stand for the longer waves that the mesh misses, so their shares, and those of the lowest frequencies, depend on the mesh. The four-phonon rates are sampled at random, so the lifetime and share of a mode that is scattered mostly that way can be far off.", "Tunnelling between branches is in the conductivity, and is left out of the shares of the heat and of the medians.", "The heat capacity and the diffusivity too are the vibrations' alone.", "The supercells' electrons are smeared by 0.2 eV, which weakens any anomaly that comes from the Fermi surface.", "Wavevectors q are in the reciprocal axes of the conventional cell.", "The values leave out spin–orbit coupling."], "caution": "Some of these results are doubtful; see the notes after them.", "structure": {"cell": {"a": 4.276, "c": 11.943}, "sites": [["In", "2d", "1/3", "2/3", 0.2177], ["Sn", "2d", "1/3", "2/3", 0.4517], ["Se", "2d", "1/3", "2/3", 0.8747]], "relaxed_in": "r²SCAN+rVV10", "starting_structure": "a calculated one from the Alexandria database"}, "values": {"conductivity_W_per_m_K": 1.8, "conductivity_by_axis_W_per_m_K": {"a": 2.4, "b": 2.4, "c": 0.66}, "isotopically_pure_conductivity_W_per_m_K": 1.8, "conductivity_in_100_nm_grains_W_per_m_K": 1.4, "conductivity_by_axis_within_one_100_nm_grain_W_per_m_K": {"a": 1.9, "b": 1.9, "c": 0.38}, "frequency_below_which_heat_is_carried_in_100_nm_grains_cm-1": {"50%": 43, "90%": 71}, "percent_of_heat_by_the_lowest_three_branches_in_100_nm_grains": 47, "lattice_thermal_diffusivity_mm2_per_s": 1.4, "isochoric_heat_capacity_MJ_per_m3_K": 1.3, "heat_carriers": {"median_free_path_nm": 15, "median_speed_km_per_s": 1.5, "median_lifetime_ps": 9.1, "percent_of_heat_capacity_that_carries_half_the_heat": 2.7}, "heat_carriers_along_the_best_direction": {"median_speed_km_per_s": 1.2, "median_lifetime_ps": 8.3, "percent_of_heat_capacity_that_carries_half_the_heat": 2.1}, "heat_carriers_along_the_worst_direction": {"median_speed_km_per_s": 1.1, "median_lifetime_ps": 58, "percent_of_heat_capacity_that_carries_half_the_heat": 0.1}, "frequency_below_which_heat_is_carried_cm-1": {"50%": 34, "90%": 68}, "percent_of_heat_by_frequency_cm-1": {"0 to 10": 7, "10 to 20": 19, "20 to 30": 18, "30 to 40": 15, "40 to 50": 9, "50 to 60": 13, "60 to 70": 12, "70 to 80": 3, "80 to 90": 1, "over 90": 5}, "percent_of_heat_by_branch": {"1": 19, "2": 20, "3": 18, "4": 10, "5": 10, "6": 7, "7 to 18": 15}, "modes_that_carry_the_most_heat": [{"branch": 3, "at": "q = (1/17, 0, 0)", "equivalent_wavevectors": 6, "frequency_cm-1": 18, "speed_km_per_s": 3.3, "lifetime_ps": 39, "percent_of_heat": 3.4}, {"branch": 2, "at": "q = (1/17, 0, 0)", "equivalent_wavevectors": 6, "frequency_cm-1": 9, "speed_km_per_s": 1.7, "lifetime_ps": 120, "percent_of_heat": 2.8}, {"branch": 1, "at": "q = (1/17, 0, 0)", "equivalent_wavevectors": 6, "frequency_cm-1": 8, "speed_km_per_s": 1.6, "lifetime_ps": 97, "percent_of_heat": 1.9}, {"branch": 3, "at": "q = (0, 1/17, 1/7)", "equivalent_wavevectors": 6, "frequency_cm-1": 21, "speed_km_per_s": 3.1, "lifetime_ps": 31, "percent_of_heat": 1.9}, {"branch": 3, "at": "q = (0, 0, 1/7)", "equivalent_wavevectors": 2, "frequency_cm-1": 11, "speed_km_per_s": 2.6, "lifetime_ps": 130, "percent_of_heat": 1.7}, {"branch": 3, "at": "q = (1/17, 0, 1/7)", "equivalent_wavevectors": 6, "frequency_cm-1": 20, "speed_km_per_s": 3.0, "lifetime_ps": 28, "percent_of_heat": 1.6}, {"branch": 2, "at": "q = (1/17, 0, 1/7)", "equivalent_wavevectors": 6, "frequency_cm-1": 11, "speed_km_per_s": 1.6, "lifetime_ps": 88, "percent_of_heat": 1.5}, {"branch": 1, "at": "q = (1/17, 0, 1/7)", "equivalent_wavevectors": 6, "frequency_cm-1": 11, "speed_km_per_s": 1.5, "lifetime_ps": 100, "percent_of_heat": 1.5}], "heat_capacity_weighted_anharmonic_linewidth_percent_of_frequency": 4.0, "that_linewidth_without_four_phonon_scattering_percent": 2.1, "cubic_forces_at_classical_thermal_displacements_percent_of_harmonic": 28, "four_phonon_percent_of_heat_carrying_phonons_scattering": 27, "tunnelling_percent_of_conductivity": 4}, "ground_state": {"method": "r²SCAN+rVV10", "program": "dft", "energy_above_hull_meV_per_atom": 86, "magnetic_order": "none"}, "notes_on_the_results": {"notes": ["In r²SCAN+rVV10 the crystal has no gap, or one of under 0.1 eV. Heat that electrons carry, which is most of a good metal's, is left out, and so is their scattering of phonons. In our test, InAs, InSb and black phosphorus, whose calculated gaps are under 0.1 eV, came within 13% of their measured conductivities. Cu, TiC and θ-TaN came within 15% of the lattice's part in published calculations that have that scattering, but W was 4 times as high. Al was about 2 to 3.5 times as high as published even without it. TiN, HfN, TaC and NbC, which were checked for their high values, were 4 to 9 times as high as published lattice parts.", "The conductivity would be 50% higher without four-phonon scattering, and 6% lower in the relaxation-time approximation.", "Our own correction for the longest sound waves, which phono3py's mesh samples poorly, gives 8% of the conductivity.", "The grains' walls are taken to scatter every phonon. The conductivity in grains includes 0.08 W/(m K) of tunnelling, which was calculated again with the walls' scattering added to the modes' widths. The values by axis within one grain include tunnelling.", "Tunnelling isn't calculated again for the mean values without four-phonon scattering and with one isotope of each element, but is held at 0.08 W/(m K).", "By the fitted force constants, the lowest optical mode at Γ is 33 cm⁻¹, moving the atoms mostly perpendicular to c, with 62% of its kinetic energy on Sn, 24% on In and 14% on Se; and the lowest mode of the waves that double the cell, at M, is 14 cm⁻¹, moving the atoms mostly perpendicular to c, with 97% of its kinetic energy on Sn. Under 40 cm⁻¹ the fit can be off by tens of cm⁻¹, and can hide a weak instability. A mode can be low because its atoms are heavy, so these shares needn't show which atom is held most loosely.", "At 600 K its phonons are strongly damped. Heat then also shifts their frequencies, which is left out, and can change the value by a third or more.", "A separate calculation of its harmonic spectrum, by frozen waves, found no imaginary mode at its own wavevectors."]}, "run_times": {"this_property": ["Drawing of randomly displaced supercells: 1 s on 4 vCPUs (Intel Xeon).", "r²SCAN+rVV10 single point, 128 runs: from 10 s (18 atoms, 36 k-points) to 40 s (30 atoms, 48 k-points) on 16 vCPUs (AMD EPYC), summing to 38 min.", "phono3py and FourPhonon, phonon Boltzmann transport with three-phonon scattering and randomly sampled four-phonon processes, after a fit of force constants to given forces (6 atoms, 2,023 three-phonon q-points): 2.2 min on 16 vCPUs (Intel Xeon).", "Together these used 11 vCPU-hours."]}}